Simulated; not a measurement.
{"film": "Cu", "face": "Cu(111)", "precursor": "[CuCl]3", "co_reactants": ["AlH3(N(CH3)3)"], "about": "A calculated cycle of thermal atomic layer deposition (ALD), in growth on one face of the film itself, so it says nothing of nucleation on another material. Its values are calculated, and use a measurement only where they say so. The precursor and the process may never have been tried, and volatility wasn't calculated. * marks an adsorbed species, (g) a gas and (s) a solid. Formulas show which atoms are joined, and no multiple bonds.", "caveat": "In rev-vdW-DF2's tests of this slab with Cl, CO and an adatom, a finer k-mesh than the energies' moved an energy of adsorption by up to 0.02 eV (1.4%), a wider cell (where the site was the same) by 0.03 eV (2.2%), and more held layers by 0.04 eV (3.0%), where the percentages are of those energies' mean size.", "series": ["Thermal ALD on Cu(111) with AlH3(N(CH3)3), in which the metal's precursor changes", "Thermal ALD on Cu(111) from [CuCl]3, in which the co-reactant changes", "Thermal ALD from [CuCl]3 and AlH3(N(CH3)3), in which the film or its face changes"], "conditions": "[CuCl]3 at 10 Pa for 2 s, then AlH3(N(CH3)3) at 100 Pa for 10 s, each followed by 5 s in vacuum. Single CuCl units are in equilibrium with larger molecules, which are taken to land as such units with no barrier.", "method": {"slab": "The slab was cut from the crystal at rev-vdW-DF2's lattice (a = 3.608 Å), and is 6.2 Å thick, with its lowest 50% of atoms held.", "dft": "Plane-wave PAW DFT in our DFT code. Each adsorbed fragment and each step was calculated alone on a slab about 11 to 14 Å wide. Learned potentials proposed poses and paths, and rev-vdW-DF2 gave the structures and the adsorbates' harmonic vibrations. r²SCAN+rVV10, optB88-vdW and RPBE are single points on those. optB88-vdW is close kin to rev-vdW-DF2, so their agreement shows little. RPBE has no dispersion, and can leave a molecule unbound on those structures, which acts as a false barrier to its landing, so its kinetics means little for bulky precursors.", "network": "The steps were listed by rule: the loss of each ligand, the scissions of small fragments, chosen transfers of H and of ligands, and the ways to volatile products. A step outside that list may be faster. A metal complex or silane that any of our cycles doses is taken only in the pose in which it lands, even where a step makes it on the face. Some have a form that is lower by 0.2 to about 2 eV, so such a step can be far too slow. A larger ligand breaks down only by the one or two routes that a rough search with the learned potential PET-MAD found easiest, and takes H in one order. That choice matters: for one Ru precursor, adding other cycles' carbon fragments cut the growth 7 to 600 times, and the precursor's own deposition thousands of times. The co-reactant by itself runs on all this cycle's steps, which depend on the precursor's ligands, so its own deposit, and whether growth counts as self-limited, can differ greatly between cycles on one face.", "rates": "Harmonic transition-state theory, on the adsorbates' own modes less a saddle's lowest, with those under 50 cm⁻¹ raised to that, and ideal gases with their full entropy. There's no tunnelling, and equivalent paths count once. Diffusion and a molecule's landing in its adsorbed state are assumed to have no barrier. An atom joins or leaves a solid, with no barrier, as a bare adatom. On a flat face a lone one usually lies well above the solid, so the last ligand may leave more easily at a real step or island. A metal atom can also do so with one of the face's O, as at a kink, and in a further run with one halogen. Either can give etching, which may or may not be real. Where DFT's layers of a compound film's own elements, or of Al or Zn, gather into islands, atoms also pass straight between those and the solids, which can speed etching as well as growth, though a step's values are a lone adatom's. Other atoms first have to leave theirs.", "simulation": "Our own mean-field rate equations, with 15 sites a nm² and nothing fitted to measurements, ran from the clean face for up to 100 cycles. Residues can go on building up for thousands, so even a growth that isn't marked as still changing may later fall, or stop. By-products never return, one with a metal, Si or B but no C or H leaves no faster than its vapour pressure in that functional allows (where it isn't also a reactant, and the calculated solids and 100 Pa of O2 can make it up; RPBE's is often many powers of ten above the others', and can give false etching), and the face keeps its structure. In a cycle, residues stay on top and block the face, and a solid that their chemical potentials favour is only noted. The precursor was also run by itself, on the steps that all its cycles on this face share, and once more with its metal's carbides, nitrides, oxides and phosphides free to grow and one atomic layer of the film within reach. Any carbon of its own can also become graphite, with no barrier, in a third such run, and in no other. In those three its own O, and its N except on a nitride, are crowded as its other fragments are. No other solid has a surface of its own, so the model can miss the growth of an oxide that ends a real window. The cycles ended sooner only where they repeated exactly, or were very slow to integrate. Any others are marked as still changing if their deposit varied by over 5% plus 0.005 atoms a nm² in the last 30, unless they swing. A swing's mean can depend on the time steps. Bare foreign adatoms that are under 1e-20 a site name no solid, unless the face also holds islands of them, or bare carbon chains.", "crowding": "A fragment's binding weakens as in DFT's layers of it, or of one with the same two or more atoms other than H, and steeply beyond the densest, which a small cell can make too sharp for a large ligand. Any other, and NH3, is raised by the layer's spreading pressure times its van der Waals footprint, and if it's volatile by at most its binding. Any attraction in DFT's layers is left out, unless single atoms gather into islands. A gas with a calculated vapour pressure counts as volatile above 1e-4 Pa, a sharp switch that can itself start or stop the growth. Only this cycle's own layers lend their curves, so another cycle on this face may crowd the same fragment differently. A molecule that may lie on top of the layer takes almost no room, so one that evaporates slowly can pile up past a layer. A metal complex's saddle is raised as its reactants are, and any other by the mean of its two sides. There are no hydrogen bonds between unlike species, so NH3 and H2O are hindered too much. In 5678 of our rev-vdW-DF2 calculations of a fragment or a saddle in a layer of another, made after this rule was chosen, the mean rise was 0.52 eV, and 0.80 eV by this rule, whose mean error was 0.50 eV (77% of the rises' mean size). 40% of those layers were of O, CO, Cl or F, and 75% on pure metals. A full layer can jam, since a step's products need their whole size in it, which can give a false lack of growth. Growth can be very sensitive to those sizes: making one residue 7% smaller cut one cycle's a hundredfold, and giving fragments that differ only in H their own sizes, in place of one, moved some onsets by over 200 K, in several functionals alike. The model also assumes that H crowds only H, that bare metal atoms crowd only each other, that a co-reactant's own O, N, halogen, Si, B, Al or Zn species crowd only each other (but for O beside a halide or oxide precursor), and that all the rest crowd each other. In DFT's layers those groups do crowd each other. The assumption stands in for a real layer's defects and for reactions on top of it, so the groups' amounts can add up to more than a real face holds. One further run has a single group. Where a layer was calculated in two cells, and its lone fragment binds more strongly in the wider one than in the narrower, that gain is left out, as is any smaller repulsion. Once off its Al, the alane's amine is crowded with the precursor's residues, on its own layer's curve, but is raised by at most its binding."}, "checks_against_measurements": ["This model missed our pass mark against published processes (70% of each outcome right, and temperatures within 50 K, better than guessing their median and 75% in order). So did an earlier version, whose cases guided its changes. It ran at its own doses, on flat faces, and is fitted to no case, but wasn't built blind to any. Growth counted, self-limited or not, at any temperature that the paper tried, unless one foreign solid stayed favoured. The figures are rev-vdW-DF2's. Its new cases are too few for a pass. Of 6 processes that grew the metal, it grew it in 3, but all of those are just old cases with one more dose. In 6 that grew an oxide or a nitride, it grew no metal, but nothing else either. For 7 precursors, its temperatures of decomposition were a mean 219 K from the published ones (42% of the absolute temperature; +162 K with its sign), or 120 K (23%; +40 K) if their carbon can become graphite, against 85 K for guessing their median. Many of the published ones are only upper bounds, and one is disputed. On the old cases, which are no test of the changes, it grew the metal in 19 of the 24 that did (RPBE in 4, and rev-vdW-DF2 in 2 if every adsorbate crowds every other), and wrongly in 3 of the 11 that didn't. It was off by 78 K (16%; +58 K) in 18 lowest reported temperatures of growth, against 47 K for guessing, and by 267 K (50%; +255 K) in 8 of decomposition, or 126 K (24%; +37 K) with graphite, against 86 K. Temperatures outside 50 to 650 °C count as those ends, and without graphite 9 of the 15 precursors didn't decompose below 650 °C. Most of the processes that grew the metal burn the ligands of Ru, Rh or Ir, and none confirms the model's growth from a chloride, or of a silicide or an aluminide.", "The model also missed our pass mark on published processes for Co, Cu, Ni, Pt, W and four nitrides, with no silicide or aluminide among them. They were listed beforehand, but the model was then changed after runs on closely related cycles, and a few weren't calculated. In rev-vdW-DF2 it grew the metal in 13 of 15 that did (7 if every adsorbate crowds every other, and 4 in RPBE), though two of those were only a Cu precursor's own decomposition. The count stayed at 13 until more of nitrogen's steps were added, which made it 14, but that came after these results had been seen, so the gain is no test. It grew the metal in just 2 of 12 more that had been set aside as poorer tests. It grew a conducting nitride in 2 of 10 that did, and only from 450 °C. Of 28 that gave an oxide, another nitride or nothing, it wrongly grew the conductor in 11 (4 with that crowding), and nothing in 14. With O₂ or O₃ as the only co-reactant, all 12 processes of Co, Cu, Ni and W really gave oxides, but it gave the metal in 7. It was off by a mean 122 K (23% of the absolute temperature; +89 K with its sign) in 11 lowest reported temperatures of growth, most of all on the nitrides, against 79 K for guessing their median. In 11 temperatures of decomposition, many only bounds and none on Cu or Ni, it was off by 264 K (51%; +264 K), or 135 K (26%; +84 K) with graphite, against 66 K. Those figures count as 650 °C the 2 that didn't grow below that, and the 7 that didn't decompose (1 with graphite).", "Against the tabulated enthalpies of 26 whole reactions of 12 precursors (halides, carbonyls and RuO₄), for each molecule of precursor, the mean absolute error was 1.57 eV (47% of the mean size) in rev-vdW-DF2, 1.59 (47%) in r²SCAN+rVV10, 1.94 (57%) in optB88-vdW and 1.76 (52%) in RPBE. Every one was too far uphill in every method, so the methods' spread doesn't show this error. VASP repeated three of them in all but RPBE, and was a further 0.05 to 0.36 eV uphill (2% to 13% of the error). In rev-vdW-DF2, 93 differences between them of over 0.3 eV (5.1 on average) were 15% off, and 95% had the right sign. So rev-vdW-DF2 missed our pass mark (0.5 eV and 15%). For 3 that burn two precursors' ligands, the mean absolute error was 5.53 eV (8.9% of the mean size) in rev-vdW-DF2, 4.46 (7.1%) in r²SCAN+rVV10, 5.67 (9.1%) in optB88-vdW and 4.88 (7.8%) in RPBE. So rev-vdW-DF2 missed our pass mark (the same).", "Against 15 barriers of small molecules on Ru, Rh, Ir and NiAl, derived from measurements (three are those of functionals that match molecular beams, one of them RPBE), the mean absolute error was 0.41 eV (46% of the mean size) in rev-vdW-DF2, 0.50 (55%) in r²SCAN+rVV10, 0.35 (39%) in optB88-vdW and 0.16 (18%) in RPBE. On average rev-vdW-DF2 put the 7 from the gas 0.56 eV (77%) too low, the 5 splittings on the surface 0.29 eV (31%) too low and the 3 recombinations 0.28 eV (22%) too high. In rev-vdW-DF2, 29 differences between them of over 0.2 eV (0.87 on average) were 58% off, and 86% had the right sign. So rev-vdW-DF2 missed our pass mark (0.2 eV and 25%, with differences under 50% off and 85% right in sign). RPBE met it. Trends between faces are barely tested. No measured case had a halogen, a precursor or a large ligand, or was on Mo or a silicide.", "Against 9 binding energies of H, O and small molecules on Ru, Rh and Ir, derived from measurements, the mean absolute error was 0.33 eV (29% of the mean size) in rev-vdW-DF2, 0.49 (43%) in r²SCAN+rVV10, 0.33 (29%) in optB88-vdW and 0.29 (25%) in RPBE. In rev-vdW-DF2, all of them were too strong. RPBE's error is mostly that of NH₃ and two alkanes, which it binds too weakly or not at all. In rev-vdW-DF2, 7 differences between them of over 0.2 eV (0.61 on average) were 25% off, and 100% had the right sign. So rev-vdW-DF2 missed our pass mark (0.2 eV and 25%, with differences under 50% off and 85% right in sign). Trends between faces are barely tested. No measured case had a halogen, a precursor or a large ligand, or was on Mo or a compound."], "this_network": {"fragments": 70, "steps": {"with a saddle": 105, "with an estimated top": 3, "dropped, since a fragment of theirs falls apart by itself": 1}, "layers": 15}, "how_steps_are_given": "Each functional's list is the reaction energy and the barrier (electronic, in eV), and log10 of the rate constant per second at 200, 300 and 400 °C. All are for the bare face, and count from reactants that lie apart, so crowding changes them. A rate is the constant times each reactant's coverage, and a landing's is for one site at its dose's pressure. The bonds and the prefactor are rev-vdW-DF2's, and the prefactor goes with the electronic barrier at 300 °C. The lists of fastest steps rank only scissions, chosen transfers and desorption, and not additions or most other reverse steps, which may be faster.", "cycle": {"simulation": "rev-vdW-DF2's at 50 °C", "outcome": "unlimited growth, off the film's composition, with solid AlCl3 favoured; the co-reactant by itself, from the clean face, goes on depositing its own metal", "its last cycle's balance for each Cu atom, to two figures, without traces but with side reactions, which an endless supply of gas can make huge": "16 AlH3(N(CH3)3)(g) + 0.075 [CuCl]3(g) + 0.19 [CuCl]4(g) → 16 Al(s) + Cu(s) + 0.33 AlCl3(g) + 16 N(CH3)3(g) + 24 H2(g)", "route": "One closed route along that cycle's net flows, for one unit of Cu. Others run beside it, so its net reaction needn't be the balance.", "net": {"reaction": "1/3 AlH3(N(CH3)3)(g) + 1/4 [CuCl]4(g) → Cu(s) + 1/3 AlCl3(g) + 1/3 N(CH3)3(g) + 1/2 H2(g)", "electronic energy, and free energy at 200, 300 and 400 °C with each gas at 1 bar, in eV": {"rev-vdW-DF2": [-1.13, -1.43, -1.49, -1.55], "r²SCAN+rVV10": [-1.26, -1.56, -1.62, -1.68], "optB88-vdW": [-1.09, -1.39, -1.45, -1.51], "RPBE": [-0.96, -1.26, -1.32, -1.38]}, "agreement": "The functionals agree on the sign at 300 °C, where they differ by up to 0.30 eV, or 20% of its mean size.", "by_other_methods": {"about": "Enthalpy at 298 K, partly from measurement. The gases and the solid's free atoms are in each method, in Gaussians, with rev-vdW-DF2's vibrations. The atoms condense by their elements' measured enthalpies of sublimation (CRC Handbook, 2000), and a compound forms from its elements in rev-vdW-DF2. It has no spin–orbit coupling, whose lowering of a heavy atom would put deposition further downhill. No rate or simulation uses it. Against the tabulated enthalpies of 12 reductions of gaseous halides and oxides by H₂, the mean absolute error was 0.46 eV (20% of the mean size) in ωB97M-V, 0.55 (23%) in ωB97M(2) and 0.35 (15%) in CCSD(T). So ωB97M-V missed our pass mark (0.5 eV and 15%). On the 26 reactions by which the slabs' methods were checked, the mean absolute error was 0.72 eV (21% of the mean size) in ωB97M-V, 0.85 (25%) in ωB97M(2) and 0.32 (9.4%) in CCSD(T). On the 3 that burn ligands, the mean absolute error was 1.68 eV (2.7% of the mean size) in ωB97M-V, 1.68 (2.7%) in ωB97M(2) and 0.32 (2.1%) in CCSD(T) (on the 1 that gave a value). No scored case had Rh or Ir.", "enthalpy_at_25_°C_eV": {"CCSD(T)": -0.79, "ωB97M-V": -0.97, "ωB97M(2)": -0.76}}}, "doses": [{"dose": "[CuCl]3", "sum": "1/3 Al(s) + 1/4 [CuCl]4(g) → Cu(s) + 1/3 AlCl3(g)", "steps": [{"step": "[CuCl]4(g) → 4 CuCl*", "times": "1/4", "rev-vdW-DF2": [-1.95, 0.0, 3.5, 3.3, 3.1], "r²SCAN+rVV10": [-2.77, 0.0, 3.6, 3.4, 3.2], "optB88-vdW": [-2.06, 0.0, 3.5, 3.4, 3.1], "RPBE": [0.03, 0.03, -1.7, -1.7, -1.8]}, {"step": "CuCl* → Cu* + Cl*", "rev-vdW-DF2": [0.05, 0.18, 10.5, 10.8, 11.1], "r²SCAN+rVV10": [0.04, 0.18, 10.4, 10.8, 11.0], "optB88-vdW": [0.07, 0.19, 10.4, 10.8, 11.0], "RPBE": [0.14, 0.25, 9.7, 10.2, 10.5], "bonds_at_the_saddle": "Cu–Cl 3.08 Å", "log10_prefactor": 12.4}, {"step": "Al(s) → Al*", "times": "1/3", "reaction_energy_eV": {"rev-vdW-DF2": 0.22, "r²SCAN+rVV10": 0.33, "optB88-vdW": 0.14, "RPBE": 0.49}}, {"step": "Al* + Cl* → AlCl*", "times": "1/3", "rev-vdW-DF2": [-0.86, 0.08, 12.1, 12.3, 12.4], "r²SCAN+rVV10": [-0.81, 0.18, 11.1, 11.4, 11.6], "optB88-vdW": [-0.9, 0.07, 12.2, 12.4, 12.5], "RPBE": [-1.31, 0.06, 12.3, 12.4, 12.5], "bonds_at_the_saddle": "Al–Cl 3.06 Å", "log10_prefactor": 13.0}, {"step": "AlCl* + Cl* → AlCl2*", "times": "1/3", "rev-vdW-DF2": [-0.19, 0.1, 11.7, 11.9, 12.1], "r²SCAN+rVV10": [-0.07, 0.18, 10.9, 11.2, 11.5], "optB88-vdW": [-0.25, 0.09, 11.9, 12.1, 12.2], "RPBE": [-0.31, 0.1, 11.8, 12.0, 12.1], "bonds_at_the_saddle": "Al–Cl 2.84 Å", "log10_prefactor": 12.8}, {"step": "AlCl2* + Cl* → AlCl3*", "times": "1/3", "rev-vdW-DF2": [-0.14, 0.07, 11.6, 11.7, 11.8], "r²SCAN+rVV10": [-0.07, 0.11, 11.2, 11.4, 11.5], "optB88-vdW": [-0.19, 0.05, 11.8, 11.9, 12.0], "RPBE": [-0.16, 0.04, 11.9, 12.0, 12.1], "bonds_at_the_saddle": "Al–Cl 3.66 Å", "log10_prefactor": 12.3}, {"step": "AlCl3* → AlCl3(g)", "times": "1/3", "rev-vdW-DF2": [1.29, 1.29, 2.8, 5.0, 6.5], "r²SCAN+rVV10": [1.68, 1.68, -1.4, 1.5, 3.6], "optB88-vdW": [1.33, 1.33, 2.3, 4.5, 6.1], "RPBE": [0.26, 0.26, 13.0, 13.1, 13.1], "log10_prefactor": 16.3}, {"step": "Cu* → Cu(s)", "reaction_energy_eV": {"rev-vdW-DF2": -0.81, "r²SCAN+rVV10": -0.97, "optB88-vdW": -0.76, "RPBE": -0.7}}]}, {"dose": "AlH3(N(CH3)3)", "sum": "1/3 AlH3(N(CH3)3)(g) → 1/3 Al(s) + 1/3 N(CH3)3(g) + 1/2 H2(g)", "steps": [{"step": "AlH3(N(CH3)3)(g) → AlH3(N(CH3)3)*", "times": "1/3", "rev-vdW-DF2": [-1.56, 0.0, 4.9, 4.9, 4.9], "r²SCAN+rVV10": [-2.0, 0.0, 4.9, 4.9, 4.9], "optB88-vdW": [-1.51, 0.0, 4.9, 4.9, 4.9], "RPBE": [-0.54, 0.0, 4.9, 4.9, 4.8]}, {"step": "AlH3(N(CH3)3)* → AlH2(N(CH3)3)* + H*", "times": "1/3", "rev-vdW-DF2": [-0.12, 0.08, 12.6, 12.7, 12.8], "r²SCAN+rVV10": [-0.16, 0.06, 12.9, 12.9, 12.9], "optB88-vdW": [-0.09, 0.11, 12.3, 12.5, 12.6], "RPBE": [-0.13, 0.12, 12.2, 12.4, 12.5], "bonds_at_the_saddle": "Al–H 2.02 Å", "log10_prefactor": 13.4}, {"step": "AlH2(N(CH3)3)* → AlH(N(CH3)3)* + H*", "times": "1/3", "rev-vdW-DF2": [-0.01, 0.13, 12.5, 12.6, 12.8], "r²SCAN+rVV10": [-0.03, 0.12, 12.6, 12.7, 12.8], "optB88-vdW": [0.03, 0.17, 12.0, 12.3, 12.4], "RPBE": [-0.07, 0.11, 12.6, 12.7, 12.9], "bonds_at_the_saddle": "Al–H 2.16 Å", "log10_prefactor": 13.7}, {"step": "AlH(N(CH3)3)* → AlH* + N(CH3)3*", "times": "1/3", "rev-vdW-DF2": [0.27, 0.66, 6.7, 7.9, 8.7], "r²SCAN+rVV10": [0.2, 0.73, 6.0, 7.3, 8.2], "optB88-vdW": [0.27, 0.64, 6.9, 8.1, 8.8], "RPBE": [0.56, 0.58, 7.5, 8.6, 9.3], "bonds_at_the_saddle": "Al–N 3.55 Å", "log10_prefactor": 13.7}, {"step": "N(CH3)3* → N(CH3)3(g)", "times": "1/3", "rev-vdW-DF2": [0.82, 0.82, 8.6, 9.9, 10.8], "r²SCAN+rVV10": [1.06, 1.06, 6.1, 7.9, 9.1], "optB88-vdW": [0.92, 0.92, 7.6, 9.1, 10.1], "RPBE": [-0.18, 0.0, 13.0, 13.1, 13.1], "log10_prefactor": 17.2}, {"step": "AlH* → Al* + H*", "times": "1/3", "rev-vdW-DF2": [0.23, 0.55, 7.4, 8.4, 9.1], "r²SCAN+rVV10": [0.21, 0.56, 7.3, 8.3, 9.0], "optB88-vdW": [0.29, 0.6, 6.9, 8.0, 8.7], "RPBE": [0.4, 0.71, 5.7, 7.0, 7.9], "bonds_at_the_saddle": "Al–H 1.94 Å", "log10_prefactor": 13.2}, {"step": "2 H* → H2*", "times": "1/2", "rev-vdW-DF2": [0.37, 0.91, 4.5, 6.2, 7.4], "r²SCAN+rVV10": [0.67, 1.01, 3.6, 5.4, 6.7], "optB88-vdW": [0.27, 0.94, 4.3, 6.0, 7.2], "RPBE": [0.19, 0.94, 4.3, 6.0, 7.2], "bonds_at_the_saddle": "H–H 1.00 Å", "log10_prefactor": 14.2}, {"step": "H2* → H2(g)", "times": "1/2", "rev-vdW-DF2": [0.04, 0.04, 11.2, 11.1, 11.0], "r²SCAN+rVV10": [0.05, 0.05, 11.1, 11.1, 11.0], "optB88-vdW": [0.05, 0.05, 11.1, 11.0, 11.0], "RPBE": [-0.02, 0.0, 11.9, 11.6, 11.5], "log10_prefactor": 11.4}, {"step": "Al* → Al(s)", "times": "1/3", "reaction_energy_eV": {"rev-vdW-DF2": -0.22, "r²SCAN+rVV10": -0.33, "optB88-vdW": -0.14, "RPBE": -0.49}}]}]}, "competing_reactions": {"fastest_steps_of_each_reactant_and_ligand": {"CuCl*": [{"step": "CuCl* + Al* → AlCl* + Cu*", "note": "Its top is the highest of several saddles.", "rev-vdW-DF2": [-0.81, 0.0, 13.0, 13.1, 13.1], "r²SCAN+rVV10": [-0.77, 0.0, 13.0, 13.1, 13.1], "optB88-vdW": [-0.82, 0.0, 13.0, 13.1, 13.1], "RPBE": [-1.17, 0.0, 13.0, 13.1, 13.1], "bonds_at_the_saddle": "Cu–Cl 2.10 Å, Cl–Al 4.05 Å", "log10_prefactor": 13.1}, {"step": "AlH2* + CuCl* → AlH2Cl* + Cu*", "note": "Its top is the highest of several saddles.", "rev-vdW-DF2": [-0.39, 0.0, 13.0, 13.1, 13.1], "r²SCAN+rVV10": [-0.36, 0.0, 13.0, 13.0, 12.9], "optB88-vdW": [-0.38, 0.0, 13.0, 13.1, 13.1], "RPBE": [-0.55, 0.0, 13.0, 13.1, 13.1], "bonds_at_the_saddle": "Cu–Cl 2.09 Å, Al–Cl 3.96 Å", "log10_prefactor": 13.1}, {"step": "CuCl* → Cu* + Cl*", "values": "as above"}, {"step": "CuCl* → CuCl(g)", "rev-vdW-DF2": [2.44, 2.44, -9.7, -5.3, -2.2], "r²SCAN+rVV10": [2.93, 2.93, -14.9, -9.6, -5.9], "optB88-vdW": [2.47, 2.47, -9.9, -5.5, -2.4], "RPBE": [1.69, 1.69, -1.7, 1.3, 3.4], "log10_prefactor": 16.2}], "AlH3(N(CH3)3)*": [{"step": "AlH3(N(CH3)3)* → AlH2(N(CH3)3)* + H*", "values": "as above"}, {"step": "AlH3(N(CH3)3)* → AlH3* + N(CH3)3*", "rev-vdW-DF2": [0.35, 0.74, 6.1, 7.4, 8.3], "r²SCAN+rVV10": [0.26, 0.79, 5.6, 7.0, 8.0], "optB88-vdW": [0.35, 0.73, 6.3, 7.5, 8.4], "RPBE": [0.61, 0.62, 7.0, 8.1, 9.0], "bonds_at_the_saddle": "Al–N 3.51 Å", "log10_prefactor": 13.9}, {"step": "AlH3(N(CH3)3)* → AlH3(N(CH3)3)(g)", "rev-vdW-DF2": [1.56, 1.56, 1.0, 3.7, 5.6], "r²SCAN+rVV10": [2.0, 2.0, -3.7, -0.2, 2.3], "optB88-vdW": [1.51, 1.51, 1.4, 4.1, 5.9], "RPBE": [0.54, 0.54, 11.7, 12.6, 13.1], "log10_prefactor": 17.4}], "N(CH3)3*": [{"step": "N(CH3)3* → N(CH3)3(g)", "values": "as above"}, {"step": "N(CH3)3* → CH3N(CH2)CH3* + H*", "rev-vdW-DF2": [0.75, 1.13, 3.2, 5.0, 6.3], "r²SCAN+rVV10": [0.75, 1.23, 2.1, 4.1, 5.5], "optB88-vdW": [0.81, 1.19, 2.5, 4.4, 5.8], "RPBE": [0.7, 0.98, 4.7, 6.3, 7.4], "bonds_at_the_saddle": "C–H 2.06 Å", "log10_prefactor": 14.9}]}, "the_precursor_alone": {"about": "One dose and purge of the precursor on the clean face at 400 °C, in rev-vdW-DF2's simulation.", "gases_given_off_less_taken_up_per_nm2": {"[CuCl]3(g)": -1.6, "[CuCl]4(g)": -0.59, "CuCl(g)": -0.21}, "left_on_each_nm2": {"Cl*": 7.4}, "one_of_its_routes": "[CuCl]3(g) → 3 Cu(s) + 3 Cl*", "steps": [{"step": "[CuCl]3(g) → 3 CuCl*", "rev-vdW-DF2": [-1.77, 0.0, 2.9, 3.3, 3.4], "r²SCAN+rVV10": [-2.42, 0.0, 2.6, 3.0, 3.3], "optB88-vdW": [-1.87, 0.0, 2.8, 3.2, 3.4], "RPBE": [-0.22, 0.0, 2.0, 2.0, 2.0]}, {"step": "CuCl* → Cu* + Cl*", "times": "3", "values": "as above"}, {"step": "Cu* → Cu(s)", "times": "3", "values": "as above"}]}, "by_thermodynamics": {"about": "Each reactant's most favourable overall reaction by itself or with the film, whatever its rate, among the calculated solids and this network's gases, by rev-vdW-DF2's free energy at 300 °C.", "[CuCl]3": {"reaction": "[CuCl]4(g) → 4 CuCl(s)", "electronic energy, and free energy at 200, 300 and 400 °C with each gas at 1 bar, in eV": {"rev-vdW-DF2": [-1.08, -0.29, -0.14, 0.01], "r²SCAN+rVV10": [-1.72, -0.92, -0.77, -0.62], "optB88-vdW": [-1.43, -0.63, -0.48, -0.33], "RPBE": [1.23, 2.03, 2.17, 2.32]}, "agreement": "The functionals disagree on the sign at 300 °C, where they differ by up to 2.94 eV, or 330% of its mean size."}, "AlH3(N(CH3)3)": {"reaction": "AlH3(N(CH3)3)(g) → AlN(s) + 3 CH4(g)", "electronic energy, and free energy at 200, 300 and 400 °C with each gas at 1 bar, in eV": {"rev-vdW-DF2": [-4.87, -5.97, -6.21, -6.44], "r²SCAN+rVV10": [-5.29, -6.39, -6.63, -6.86], "optB88-vdW": [-4.94, -6.04, -6.27, -6.5], "RPBE": [-4.98, -6.09, -6.32, -6.55]}, "agreement": "The functionals agree on the sign at 300 °C, where they differ by up to 0.42 eV, or 7% of its mean size."}}, "decomposition_in_the_gas": {"method": "Single points in Gaussian bases in our DFT code, on PBE0-D3(BJ) structures, for the single steps that a search with the learned potential OrbMol-v2 found likeliest. Saddles have transition-state theory's rates, and bonds that break without one a ceiling, from rejoining at every collision. The rates are for 10 Pa of the vapour in 100 Pa of N2, and are forward ones alone, so less is lost where the products rejoin. Surfaces, chains and routes of several steps aren't counted, and can be far faster. Against 5 measured rates of silanes' and aluminium alkyls' eliminations at high pressure, the rates were off by a mean factor of 18.1 in ωB97M-V, 19.8 in PBE0-D3(BJ) and 86.0 in r²SCAN-D4. As free-energy barriers, in ωB97M-V, 8 differences between them of over 0.2 eV (0.68 on average) were 29% off, and 100% had the right sign. So ωB97M-V missed our pass mark (tenfold, with differences under 50% off and 85% right in sign). No transition metal's rate was checked, nor the slowing at low pressure. These rates aren't in the simulation.", "[CuCl]3": {"fastest_at_400_°C": "CuCl → Cu + Cl", "doubts": ["These are the rates of the route through single CuCl alone, and neither the vapour's rate nor a ceiling on it: at 300 °C it's mostly oligomers, which may decompose far faster by themselves."], "log10 of the calculated channels' forward rate per second at 200, 300 and 400 °C": {"ωB97M-V": [-45.8, -35.2, -27.9], "PBE0-D3(BJ)": [-34.2, -27.0], "r²SCAN-D4": [-48.6, -37.5, -29.8], "ωB97M(2)": [-47.5, -36.6, -29.0]}, "notes_on_the_results": {"doubts": ["The splitting of Cu2Cl2 or Cu3Cl3 or Cu4Cl4 isn't counted as decomposition. In ωB97M-V, under 0.1% of the formula units in 10 Pa are single CuCl at 100 °C, and under 0.1% at 400 °C. The total lacks their reactions with each other, and the oligomers' own channels."]}}, "AlH3(N(CH3)3)": {"fastest_at_400_°C": "AlH3(N(CH3)3) → AlH3 + N(CH3)3", "log10 of a ceiling on the calculated channels' forward rate per second at 200, 300 and 400 °C": {"ωB97M-V": [2.3, 4.2, 5.3], "PBE0-D3(BJ)": [2.3, 4.2, 5.3], "r²SCAN-D4": [2.0, 4.1, 5.2], "ωB97M(2)": [2.2, 4.2, 5.3], "CCSD(T)": [2.1, 4.1, 5.3]}}}}, "simulated_growth": {"about": "Simulated every 25 °C. Growth is the metal's atoms a nm² in the last cycle, and counts from 0.15. It's unlimited, as in chemical vapour deposition, if it's over 30 or if a dose of the precursor by itself still deposits over a quarter as much after 200 to 1,900 s of it, on the shared steps, which lack any traps or routes that this cycle's add. That deposit may then still be changing, by tenfold or more. What one reactant deposits otherwise is named at about that share, and etching is a net loss of the metal. Such rates assume an endless supply of gas. Self-limited growth needn't be saturated, since the cycle may clear the residues that stop a reactant by itself. A window is where growth is self-limited, the metal's share of the deposit is within 9 at.% of the film's, the precursor doesn't go on depositing with its residues, and no foreign solid is named. One is named only if it's favoured at the end of every dose (in unlimited growth, of the precursor's), among the elements and the incomplete set of compounds, nearly all binary, that were calculated. The face also has to hold over one atom a nm² of each of its foreign elements, even if only in whole ligands, so a solid may be favoured within a window too. Of several, the one that gains most for each of its atoms is named, though another may be more stable. Where the cycles swing, and no solid passes that test in all of them, one that passes it in over half of them is named. Wherever growth passed those tests as self-limited, up to five cycles were also run with the precursor's dose 100 times as long, and likewise with that of any co-reactant with Al or Zn. The precursor's part of a deposit is its metal, and that co-reactant's is all the rest. Unless that part was then under 4.5 atoms a nm², or under 7.5 times the usual growth, whole runs followed with the dose 10 and 100 times as long, and one that swings gives its mean. A rise from one length to the next is steep if each usual dose's length adds over 0.15 atoms a nm², and over a quarter of the usual growth. Growth doesn't count as self-limited where that part passes 45 atoms a nm² (80 for the precursor on a metal, with a co-reactant of Si or B, or with one of Al or Zn where the precursor alone deposits under 0.15) with or after a steep rise, even if it then levels off. Where the hundredfold dose gave under 45, but over 13.5 and over 22.5 times the usual growth, a dose 1,000 times as long was run too, which counts only if its own rise is steep. All those runs start from the clean face, which a longer dose can poison sooner, so a rise can be missed. The amounts are given up to 400 °C, and not for the further runs. All four functionals put every checked deposition from a halide, a carbonyl or RuO4 too far uphill, by about half of its enthalpy's mean size, so a lack of growth, or etching, may be false even where they agree.", "doubt": "For this halide the functionals may err downhill. rev-vdW-DF2's enthalpy of 1/4 [CuCl]4(g) → Cu(s) + 1/2 Cl2(g) at 25 °C is 0.72 eV, 28% under ωB97M-V's 1.00 (which uses the metal's measured sublimation), and optB88-vdW's is near it. So their growth, above all by the precursor alone, may be false or begin too cold. AlCl or AlCl3 leaves as fast as its vapour pressure in the model allows at 50 °C in rev-vdW-DF2; 50 to 100 °C in r²SCAN+rVV10; 175 °C in optB88-vdW. That rate is an upper bound, and the pressure can be several powers of ten off, so any etching, onset or end of growth there is unsure. In rev-vdW-DF2 CuCl's dose is over 10,000 times its vapour pressure at 50 °C, so it would probably just condense there. The model doesn't let it, so any growth there may be false. At 50 °C in r²SCAN+rVV10; 100 °C in optB88-vdW the cycles don't settle, but swing, and their mean is given. Such swings need the model's uniform layer, and may not be real.", "rev-vdW-DF2": {"outcomes": {"50 °C": "unlimited growth, off the film's composition, with solid AlCl3 favoured; the co-reactant by itself, from the clean face, goes on depositing its own metal", "75 °C": "unlimited growth, off the film's composition, with solid CuAl favoured; the co-reactant by itself, from the clean face, goes on depositing its own metal", "100 °C": "the cycles deposit an excess of the co-reactant's metal, off the film's composition, with solid CuAl favoured; the co-reactant by itself, from the clean face, goes on depositing its own metal", "125 to 650 °C": "unlimited growth, off the film's composition; the co-reactant by itself, from the clean face, goes on depositing its own metal"}, "°C": [100, 150, 200, 250, 300, 350, 400], "Cu in a cycle": [17, 98, 96, 99, 96, 92, 91], "Al in a cycle": [9000, 2900000, 12000000, 12000000, 12000000, 11000000, 11000000], "Cu from the precursor alone": [0, 0, 0, 0, 0, 0, 0.013], "atoms from AlH3(N(CH3)3) alone, in one dose after a long exposure of the clean face": [410000, 4100000, 13000000, 12000000, 12000000, 11000000, 11000000]}, "r²SCAN+rVV10": {"outcomes": {"50 °C": "the cycles deposit an excess of the co-reactant's metal, off the film's composition, with solid Cu9Al4 favoured; the co-reactant by itself, from the clean face, goes on depositing its own metal", "75 °C": "growth, with solid Cu9Al4 favoured; the co-reactant by itself, from the clean face, goes on depositing its own metal", "100 °C": "unlimited growth, with solid Cu3Al favoured; the co-reactant by itself, from the clean face, goes on depositing its own metal", "125 to 650 °C": "unlimited growth, off the film's composition; the co-reactant by itself, from the clean face, goes on depositing its own metal"}, "°C": [100, 150, 200, 250, 300, 350, 400], "Cu in a cycle": [100, 110, 110, 110, 110, 110, 110], "Al in a cycle": [0, 1100, 2200000, 12000000, 12000000, 11000000, 11000000], "Cu from the precursor alone": [0, 0, 0, 0, 0, 0, 0], "atoms from AlH3(N(CH3)3) alone, in one dose after a long exposure of the clean face": [110000, 1500000, 11000000, 12000000, 12000000, 11000000, 11000000], "where_the_layer_swings_from_cycle_to_cycle_so_that_the_last_ones'_mean_is_given": "50 °C"}, "optB88-vdW": {"outcomes": {"50 °C": "no growth of Cu, with solid AlCl3 favoured; the co-reactant by itself, from the clean face, goes on depositing its own metal", "75 °C": "no growth of Cu, with solid CuAl favoured; the co-reactant by itself, from the clean face, goes on depositing its own metal", "100 to 150 °C": "the cycles deposit an excess of the co-reactant's metal, off the film's composition, with solid CuAl favoured; the co-reactant by itself, from the clean face, goes on depositing its own metal", "175 to 650 °C": "unlimited growth, off the film's composition; the co-reactant by itself, from the clean face, goes on depositing its own metal"}, "°C": [100, 150, 200, 250, 300, 350, 400], "Cu in a cycle": [11, 28, 93, 92, 90, 91, 86], "Al in a cycle": [3600, 560000, 3700000, 10000000, 12000000, 11000000, 11000000], "Cu from the precursor alone": [0, 0, 0, 0, 0, 0, 0], "atoms from AlH3(N(CH3)3) alone, in one dose after a long exposure of the clean face": [83000, 660000, 3700000, 10000000, 12000000, 11000000, 11000000], "where_the_layer_swings_from_cycle_to_cycle_so_that_the_last_ones'_mean_is_given": "100 °C", "at_75_°C_where_the_cycles_give_no_growth": {"left_on_each_nm2": {"Al*": 13, "AlCl*": 8.9, "Cl*": 7.4}, "most_limiting_step": "AlCl2* + Cl* → AlCl3*, in the dose and purge of AlH3(N(CH3)3). Its barrier on the bare face is 0.05 eV. Made ten times faster both ways, it raises the growth a few cycles later from 0.00085 to 0.0027, the most of 1 tried that pile up no residue. Over the last 20 of 200 more cycles the mean growth is 0.0067 with that haste, and 0.00075 without."}}, "RPBE": {"outcomes": {"50 to 600 °C": "unlimited growth, off the film's composition; the co-reactant by itself, from the clean face, goes on depositing its own metal", "625 to 650 °C": "the cycles deposit an excess of the co-reactant's metal, off the film's composition; the co-reactant by itself, from the clean face, goes on depositing its own metal"}, "°C": [100, 150, 200, 250, 300, 350, 400], "Cu in a cycle": [90, 90, 90, 90, 90, 86, 80], "Al in a cycle": [9200, 61000, 290000, 830000, 1500000, 1700000, 1400000], "Cu from the precursor alone": [0, 0, 0, -0.013, 0, 0, 0], "atoms from AlH3(N(CH3)3) alone, in one dose after a long exposure of the clean face": [9200, 61000, 290000, 830000, 1500000, 1700000, 1400000]}, "rev-vdW-DF2, if every adsorbate crowds every other": {"50 to 375 °C": "no growth of Cu, with solid Cu9Al4 favoured", "400 to 425 °C": "self-limited growth, with solid Cu9Al4 favoured", "450 to 650 °C": "unlimited growth"}, "rev-vdW-DF2, if a metal atom can join or leave the film with one halogen, as at a kink": {"50 °C": "unlimited growth, off the film's composition, with solid AlCl3 favoured; the co-reactant by itself, from the clean face, goes on depositing its own metal", "75 °C": "unlimited growth, off the film's composition, with solid CuAl favoured; the co-reactant by itself, from the clean face, goes on depositing its own metal", "100 °C": "the cycles deposit an excess of the co-reactant's metal, off the film's composition, with solid CuAl favoured; the co-reactant by itself, from the clean face, goes on depositing its own metal", "125 to 650 °C": "unlimited growth, off the film's composition; the co-reactant by itself, from the clean face, goes on depositing its own metal"}}, "one_simulated_cycle": {"about": "Cycle 6 of rev-vdW-DF2's simulation at 50 °C, on each nm². Only the largest amounts are given.", "doses": [{"dose": "[CuCl]3", "gases_given_off_less_taken_up": {"AlCl3(g)": 27, "[CuCl]4(g)": -16, "[CuCl]3(g)": -6.2, "AlHCl2(g)": 1.1}, "left_after_its_purge": {"AlCl*": 6.3, "Al*": 1.6, "AlCl2*": 1.1}}, {"dose": "AlH3(N(CH3)3)", "gases_given_off_less_taken_up": {"H2(g)": 2000, "AlH3(N(CH3)3)(g)": -1400, "N(CH3)3(g)": 1400, "AlCl3(g)": 0.012, "AlHCl2(g)": 0.0057}, "left_after_its_purge": {"Al*": 13, "AlCl*": 8.6, "H*": 0.83, "AlH*": 0.22}}]}, "simulated_window_up_to_400_°C": {"rev-vdW-DF2": "none", "r²SCAN+rVV10": "none", "optB88-vdW": "none", "RPBE": "none", "agreement": "No functional has one.", "rev-vdW-DF2, if every adsorbate crowds every other": "none", "rev-vdW-DF2, if a metal atom can join or leave the film with one halogen, as at a kink": "none"}}